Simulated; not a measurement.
{"formula": "La3Co4Si4", "space_group": "Immm", "property": "orbital make-up of the electronic states", "method": {"name": "r²SCAN, with Löwdin's projections of the states", "program": "our DFT code", "known_error": "In our tests on 61 crystals, our DFT code and VASP agreed within 0.05 eV on a centre and 1 point on a share nine times in ten, but another choice of orbitals often changes a share by 10 to 60% of itself, and typically moves a centre by 0.1 eV, or by 0.3 for an early metal's d and 0.7 for a metal's p."}, "notes": ["Our DFT code projects the states on free atoms' orbitals, made orthogonal by Löwdin's method, and our own script averages over energy, so counts and shares are approximate.", "A shell's centre is the mean energy of the middle 80% of its filled states, over all its element's atoms, and its marks are the means around their 10% and 90% points. Its count includes its share of the bonds, so a formally empty shell has one too.", "Energies are from the Fermi level, and states are counted down to −12 eV, or −17 for La 5d and Si 3p. A shell may have gaps between its marks, so its centre is a mean and needn't be a level. Weight in a distant band can pull a mark far out, and the centre too.", "Densities of states are of both spins, and are converged to about 5%, except beside narrow peaks and in dips. Those at the Fermi level are averaged over about 0.1 eV, so beside a steep edge they take in its tail.", "The rest of the states lies in shells that aren't named, such as most elements' outer s, or in no orbital, as between the atoms. Most metals' empty p shells aren't projected on, so their neighbours' counts and shares take in part of that weight.", "The d shell of La is wide enough to take in part of the neighbours' states, so its weight in the filled states and at the Fermi level can be too high.", "The f shell of La is empty in the free atom, so its count is mixed in from other states, and its weight in the filled states and at the Fermi level depends much on the projection.", "The remaining notes are on the crystal's structure and ground state.", "r²SCAN puts the magnetic metals Cr, Fe and Co too low in energy beside many of their compounds, so one that has been made can seem unstable, most of all where that element is among its competing phases.", "r²SCAN can give a metal moments that are too large, or that the real one lacks, and can choose the wrong order."], "caution": "The crystal's structure or ground state is in some doubt; see the notes after the results.", "structure": {"cell": {"a": 4.097, "b": 4.202, "c": 23.415}, "sites": [["La", "2a", 0, 0, 0], ["La", "4j", 0.5, 0, 0.1508], ["Co", "4i", 0, 0, 0.2486], ["Co", "4j", 0.5, 0, 0.399], ["Si", "4i", 0, 0, 0.4475], ["Si", "4j", 0.5, 0, 0.2961]], "relaxed_in": "r²SCAN", "starting_structure": "a calculated one from the Alexandria database"}, "values": {"filled_shells": {"La 5d": {"electrons_per_atom": 2.3, "centre_eV": -2.57, "lower_mark_eV": -7.4, "upper_mark_eV": -0.5}, "La 4f": {"electrons_per_atom": 0.2, "centre_eV": -1.58, "lower_mark_eV": -4.5, "upper_mark_eV": -0.3}, "Co 3d": {"electrons_per_atom": 7.9, "centre_eV": -1.72, "lower_mark_eV": -3.3, "upper_mark_eV": -0.6}, "Si 3p": {"electrons_per_atom": 3.0, "centre_eV": -2.91, "lower_mark_eV": -6.4, "upper_mark_eV": -0.8}}, "states_at_the_fermi_level_per_eV_per_atom": 0.7, "mean_states_per_eV_per_atom_in_ranges_from_the_fermi_level": {"−1.5 to 0 eV": 1.15, "−0.3 to 0 eV": 0.69, "0 to 0.3 eV": 0.79, "0 to 1.5 eV": 0.66}, "shares_at_the_fermi_level_percent": {"Co 3d": 44, "La 5d": 23, "Si 3p": 21, "La 4f": 3, "the rest": 9}, "states_at_the_fermi_level_per_eV_per_atom_of_its_element": {"La 5d": 0.59, "La 4f": 0.077, "Co 3d": 0.83, "Si 3p": 0.41}}, "ground_state": {"method": "r²SCAN", "program": "our DFT code", "energy_above_hull_meV_per_atom": 103, "magnetic_order": "antiferromagnetic"}, "notes_on_the_results": {"notes": ["Within 1.5 eV of the Fermi level the density of states, per eV and atom and averaged over about 0.1 eV, is highest (1.77) at −0.90 eV. It stays above half of that from −2.33 to −0.33 eV, which reaches beyond those 1.5 eV. Within 1.5 eV of the Fermi level it is lowest (0.46) at the upper end of that range.", "The remaining notes are on the crystal's structure and ground state.", "Another structure of this formula, one from Alexandria in space group I-43m, lies 58 meV per atom below the crystal."]}, "run_times": {"this_property": ["Our DFT code, r²SCAN single point with density of states (22 atoms, 243 k-points, 768-point k-mesh for the density of states, spin-polarised): 4.9 min on 16 vCPUs (Intel Xeon)."]}}